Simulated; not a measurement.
{"formula": "Tl2Ti4O9", "space_group": "C2/m", "property": "infrared spectrum", "method": {"name": "r²SCAN, from the harmonic vibrations at Γ and the Born charges", "program": "dft", "known_error": "In our tests of r²SCAN on 200 measured infrared and Raman lines of 41 crystals, half of the frequencies were within 1.6% and nine in ten within 7%, soft ones worst, but no intensity was compared with a measurement."}, "notes": ["By symmetry, the optical modes are 30Ag + 15Bg, seen in Raman spectra alone; and 14Au + 28Bu, seen in infrared spectra alone.", "Only a few kinds of bond are examined in naming a mode's motion, so it may also stretch others.", "The lines are at their harmonic, transverse frequencies, and a negative one is imaginary. Stability away from Γ wasn't calculated. Intensities are areas, averaged over directions and for a mole of the formula as it's written. A relative one has the largest as 100, and is null where symmetry forbids the line. Brackets give the direction of the field that is absorbed. Only the main shares of the kinetic energy are given.", "The values leave out spin–orbit coupling.", "The remaining notes are on the crystal's structure and ground state.", "In a wide-gap oxide of Ti, V, Nb, Ta, Mo or W, the gap in r²SCAN is typically 0 to 15% below the measured edge of absorption, by our tests."], "caution": "Some of these results are doubtful; see the notes after them.", "structure": {"cell": {"a": 19.281, "b": 3.764, "c": 12.091, "beta": 106.79}, "sites": [["Tl", "4i", 0.0108, 0, 0.3211], ["Tl", "4i", 0.0836, 0, 0.086], ["Ti", "4i", 0.2545, 0, 0.8326], ["Ti", "4i", 0.2961, 0, 0.6033], ["Ti", "4i", 0.3349, 0, 0.377], ["Ti", "4i", 0.371, 0, 0.1376], ["O", "4i", 0.156, 0, 0.8561], ["O", "4i", 0.1948, 0, 0.6418], ["O", "4i", 0.2314, 0, 0.4222], ["O", "4i", 0.2672, 0, 0.2006], ["O", "4i", 0.3152, 0, 0.9727], ["O", "4i", 0.3342, 0, 0.7575], ["O", "4i", 0.372, 0, 0.5376], ["O", "4i", 0.4092, 0, 0.3177], ["O", "4i", 0.4571, 0, 0.1236]], "relaxed_in": "r²SCAN", "starting_structure": "a measured one from the Crystallography Open Database"}, "values": {"infrared_active_lines": 42, "strongest_line_cm-1": 425, "its_intensity_km_per_mol": 4875, "total_intensity_km_per_mol": 22009, "highest_polar_longitudinal_frequency_cm-1": 922, "lines": [{"frequency_cm-1": -10, "symmetry": "Bg", "relative_intensity": null, "raman_active": true, "kinetic_energy": "Tl 100%"}, {"frequency_cm-1": 18, "symmetry": "Au (∥ b)", "relative_intensity": 0, "raman_active": false, "kinetic_energy": "Tl 100%"}, {"frequency_cm-1": 20, "symmetry": "Bg", "relative_intensity": null, "raman_active": true, "kinetic_energy": "Tl 100%"}, {"frequency_cm-1": 27, "symmetry": "Ag", "relative_intensity": null, "raman_active": true, "kinetic_energy": "Tl 99%"}, {"frequency_cm-1": 31, "symmetry": "Au (∥ b)", "relative_intensity": 3, "raman_active": false, "kinetic_energy": "Tl 45%, Ti 28%, O 27%"}, {"frequency_cm-1": 35, "symmetry": "Bu (⊥ b)", "relative_intensity": 0, "raman_active": false, "kinetic_energy": "Tl 89%"}, {"frequency_cm-1": 40, "symmetry": "Bu (⊥ b)", "relative_intensity": 1, "raman_active": false, "kinetic_energy": "Tl 61%, Ti 21%, O 18%"}, {"frequency_cm-1": 44, "symmetry": "Ag", "relative_intensity": null, "raman_active": true, "kinetic_energy": "Tl 98%"}, {"frequency_cm-1": 50, "symmetry": "Ag", "relative_intensity": null, "raman_active": true, "kinetic_energy": "Tl 97%"}, {"frequency_cm-1": 57, "symmetry": "Bu (⊥ b)", "relative_intensity": 1, "raman_active": false, "kinetic_energy": "Tl 87%"}, {"frequency_cm-1": 70, "symmetry": "Bu (⊥ b)", "relative_intensity": 5, "raman_active": false, "kinetic_energy": "Tl 49%, O 28%, Ti 23%"}, {"frequency_cm-1": 71, "symmetry": "Ag", "relative_intensity": null, "raman_active": true, "kinetic_energy": "Tl 98%"}, {"frequency_cm-1": 100, "symmetry": "Bg", "relative_intensity": null, "raman_active": true, "kinetic_energy": "Ti 54%, O 45%"}, {"frequency_cm-1": 111, "symmetry": "Bu (⊥ b)", "relative_intensity": 0, "raman_active": false, "kinetic_energy": "O 51%, Ti 47%"}, {"frequency_cm-1": 114, "symmetry": "Ag", "relative_intensity": null, "raman_active": true, "kinetic_energy": "O 53%, Ti 45%"}, {"frequency_cm-1": 116, "symmetry": "Au (∥ b)", "relative_intensity": 0, "raman_active": false, "kinetic_energy": "Ti 56%, O 44%"}, {"frequency_cm-1": 123, "symmetry": "Ag", "relative_intensity": null, "raman_active": true, "kinetic_energy": "Ti 69%, O 28%"}, {"frequency_cm-1": 145, "symmetry": "Bg", "relative_intensity": null, "raman_active": true, "kinetic_energy": "Ti 63%, O 36%"}, {"frequency_cm-1": 159, "symmetry": "Au (∥ b)", "relative_intensity": 0, "raman_active": false, "kinetic_energy": "Ti 58%, O 42%"}, {"frequency_cm-1": 163, "symmetry": "Ag", "relative_intensity": null, "raman_active": true, "kinetic_energy": "Ti 58%, O 41%"}, {"frequency_cm-1": 179, "symmetry": "Bg", "relative_intensity": null, "raman_active": true, "kinetic_energy": "Ti 77%, O 23%"}, {"frequency_cm-1": 187, "symmetry": "Ag", "relative_intensity": null, "raman_active": true, "kinetic_energy": "O 71%, Ti 29%"}, {"frequency_cm-1": 188, "symmetry": "Au (∥ b)", "relative_intensity": 0, "raman_active": false, "kinetic_energy": "Ti 71%, O 28%"}, {"frequency_cm-1": 190, "symmetry": "Bg", "relative_intensity": null, "raman_active": true, "kinetic_energy": "Ti 66%, O 34%"}, {"frequency_cm-1": 194, "symmetry": "Bu (⊥ b)", "relative_intensity": 3, "raman_active": false, "kinetic_energy": "O 77%, Ti 22%"}, {"frequency_cm-1": 210, "symmetry": "Ag", "relative_intensity": null, "raman_active": true, "kinetic_energy": "Ti 60%, O 39%"}, {"frequency_cm-1": 211, "symmetry": "Bg", "relative_intensity": null, "raman_active": true, "kinetic_energy": "O 72%, Ti 28%"}, {"frequency_cm-1": 214, "symmetry": "Bu (⊥ b)", "relative_intensity": 15, "raman_active": false, "kinetic_energy": "O 50%, Ti 49%"}, {"frequency_cm-1": 224, "symmetry": "Bu (⊥ b)", "relative_intensity": 6, "raman_active": false, "kinetic_energy": "Ti 56%, O 44%"}, {"frequency_cm-1": 226, "symmetry": "Au (∥ b)", "relative_intensity": 0, "raman_active": false, "kinetic_energy": "O 54%, Ti 46%"}, {"frequency_cm-1": 238, "symmetry": "Bu (⊥ b)", "relative_intensity": 8, "raman_active": false, "kinetic_energy": "Ti 69%, O 30%"}, {"frequency_cm-1": 241, "symmetry": "Bg", "relative_intensity": null, "raman_active": true, "kinetic_energy": "O 97%"}, {"frequency_cm-1": 244, "symmetry": "Au (∥ b)", "relative_intensity": 0, "raman_active": false, "kinetic_energy": "O 92%"}, {"frequency_cm-1": 245, "symmetry": "Ag", "relative_intensity": null, "raman_active": true, "kinetic_energy": "O 52%, Ti 48%"}, {"frequency_cm-1": 250, "symmetry": "Ag", "relative_intensity": null, "raman_active": true, "kinetic_energy": "O 53%, Ti 47%"}, {"frequency_cm-1": 256, "symmetry": "Au (∥ b)", "relative_intensity": 6, "raman_active": false, "kinetic_energy": "O 79%, Ti 21%"}, {"frequency_cm-1": 257, "symmetry": "Bg", "relative_intensity": null, "raman_active": true, "kinetic_energy": "O 69%, Ti 31%"}, {"frequency_cm-1": 261, "symmetry": "Bu (⊥ b)", "relative_intensity": 5, "raman_active": false, "kinetic_energy": "O 69%, Ti 31%"}, {"frequency_cm-1": 266, "symmetry": "Au (∥ b)", "relative_intensity": 37, "raman_active": false, "kinetic_energy": "O 65%, Ti 34%"}, {"frequency_cm-1": 266, "symmetry": "Ag", "relative_intensity": null, "raman_active": true, "kinetic_energy": "O 54%, Ti 45%"}, {"frequency_cm-1": 271, "symmetry": "Au (∥ b)", "relative_intensity": 0, "raman_active": false, "kinetic_energy": "O 79%, Ti 21%"}, {"frequency_cm-1": 274, "symmetry": "Bg", "relative_intensity": null, "raman_active": true, "kinetic_energy": "O 80%, Ti 20%"}, {"frequency_cm-1": 279, "symmetry": "Bg", "relative_intensity": null, "raman_active": true, "kinetic_energy": "O 67%, Ti 33%"}, {"frequency_cm-1": 282, "symmetry": "Bu (⊥ b)", "relative_intensity": 34, "raman_active": false, "kinetic_energy": "O 58%, Ti 42%"}, {"frequency_cm-1": 286, "symmetry": "Ag", "relative_intensity": null, "raman_active": true, "kinetic_energy": "Ti 52%, O 48%"}, {"frequency_cm-1": 292, "symmetry": "Bu (⊥ b)", "relative_intensity": 11, "raman_active": false, "kinetic_energy": "O 76%, Ti 24%"}, {"frequency_cm-1": 307, "symmetry": "Bu (⊥ b)", "relative_intensity": 5, "raman_active": false, "kinetic_energy": "O 54%, Ti 46%"}, {"frequency_cm-1": 308, "symmetry": "Ag", "relative_intensity": null, "raman_active": true, "kinetic_energy": "O 81%, Ti 19%"}, {"frequency_cm-1": 323, "symmetry": "Ag", "relative_intensity": null, "raman_active": true, "kinetic_energy": "O 67%, Ti 33%"}, {"frequency_cm-1": 324, "symmetry": "Bu (⊥ b)", "relative_intensity": 3, "raman_active": false, "kinetic_energy": "O 87%"}, {"frequency_cm-1": 341, "symmetry": "Ag", "relative_intensity": null, "raman_active": true, "kinetic_energy": "O 73%, Ti 26%"}, {"frequency_cm-1": 343, "symmetry": "Bu (⊥ b)", "relative_intensity": 4, "raman_active": false, "kinetic_energy": "O 56%, Ti 44%"}, {"frequency_cm-1": 363, "symmetry": "Ag", "relative_intensity": null, "raman_active": true, "kinetic_energy": "O 74%, Ti 26%"}, {"frequency_cm-1": 368, "symmetry": "Ag", "relative_intensity": null, "raman_active": true, "kinetic_energy": "O 76%, Ti 24%"}, {"frequency_cm-1": 371, "symmetry": "Bu (⊥ b)", "relative_intensity": 3, "raman_active": false, "kinetic_energy": "O 76%, Ti 23%"}, {"frequency_cm-1": 382, "symmetry": "Ag", "relative_intensity": null, "raman_active": true, "kinetic_energy": "O 92%"}, {"frequency_cm-1": 392, "symmetry": "Bu (⊥ b)", "relative_intensity": 11, "raman_active": false, "kinetic_energy": "O 85%"}, {"frequency_cm-1": 425, "symmetry": "Au (∥ b)", "relative_intensity": 100, "raman_active": false, "kinetic_energy": "O 86%", "motion": "stretches Ti–O"}, {"frequency_cm-1": 432, "symmetry": "Bu (⊥ b)", "relative_intensity": 6, "raman_active": false, "kinetic_energy": "O 84%, Ti 16%", "motion": "stretches Ti–O"}, {"frequency_cm-1": 437, "symmetry": "Ag", "relative_intensity": null, "raman_active": true, "kinetic_energy": "O 85%, Ti 15%"}, {"frequency_cm-1": 442, "symmetry": "Ag", "relative_intensity": null, "raman_active": true, "kinetic_energy": "O 91%"}, {"frequency_cm-1": 451, "symmetry": "Bg", "relative_intensity": null, "raman_active": true, "kinetic_energy": "O 87%", "motion": "stretches Ti–O"}, {"frequency_cm-1": 463, "symmetry": "Bu (⊥ b)", "relative_intensity": 2, "raman_active": false, "kinetic_energy": "O 91%"}, {"frequency_cm-1": 479, "symmetry": "Ag", "relative_intensity": null, "raman_active": true, "kinetic_energy": "O 91%", "motion": "stretches Ti–O"}, {"frequency_cm-1": 483, "symmetry": "Au (∥ b)", "relative_intensity": 17, "raman_active": false, "kinetic_energy": "O 90%", "motion": "stretches Ti–O"}, {"frequency_cm-1": 489, "symmetry": "Ag", "relative_intensity": null, "raman_active": true, "kinetic_energy": "O 94%"}, {"frequency_cm-1": 492, "symmetry": "Bu (⊥ b)", "relative_intensity": 3, "raman_active": false, "kinetic_energy": "O 92%"}, {"frequency_cm-1": 515, "symmetry": "Bu (⊥ b)", "relative_intensity": 6, "raman_active": false, "kinetic_energy": "O 74%, Ti 26%"}, {"frequency_cm-1": 519, "symmetry": "Bg", "relative_intensity": null, "raman_active": true, "kinetic_energy": "O 93%", "motion": "stretches Ti–O"}, {"frequency_cm-1": 524, "symmetry": "Ag", "relative_intensity": null, "raman_active": true, "kinetic_energy": "O 73%, Ti 27%", "motion": "stretches Ti–O"}, {"frequency_cm-1": 555, "symmetry": "Bu (⊥ b)", "relative_intensity": 26, "raman_active": false, "kinetic_energy": "O 82%, Ti 18%", "motion": "stretches Ti–O"}, {"frequency_cm-1": 564, "symmetry": "Au (∥ b)", "relative_intensity": 0, "raman_active": false, "kinetic_energy": "O 96%", "motion": "stretches Ti–O"}, {"frequency_cm-1": 599, "symmetry": "Bu (⊥ b)", "relative_intensity": 14, "raman_active": false, "kinetic_energy": "O 72%, Ti 28%", "motion": "stretches Ti–O"}, {"frequency_cm-1": 603, "symmetry": "Ag", "relative_intensity": null, "raman_active": true, "kinetic_energy": "O 66%, Ti 34%", "motion": "stretches Ti–O"}, {"frequency_cm-1": 605, "symmetry": "Bg", "relative_intensity": null, "raman_active": true, "kinetic_energy": "O 97%", "motion": "stretches Ti–O"}, {"frequency_cm-1": 629, "symmetry": "Au (∥ b)", "relative_intensity": 0, "raman_active": false, "kinetic_energy": "O 98%", "motion": "stretches Ti–O"}, {"frequency_cm-1": 640, "symmetry": "Ag", "relative_intensity": null, "raman_active": true, "kinetic_energy": "O 75%, Ti 25%", "motion": "stretches Ti–O"}, {"frequency_cm-1": 641, "symmetry": "Bu (⊥ b)", "relative_intensity": 57, "raman_active": false, "kinetic_energy": "O 70%, Ti 30%", "motion": "stretches Ti–O"}, {"frequency_cm-1": 647, "symmetry": "Bg", "relative_intensity": null, "raman_active": true, "kinetic_energy": "O 99%", "motion": "stretches Ti–O"}, {"frequency_cm-1": 708, "symmetry": "Bu (⊥ b)", "relative_intensity": 11, "raman_active": false, "kinetic_energy": "O 89%", "motion": "stretches Ti–O"}, {"frequency_cm-1": 712, "symmetry": "Ag", "relative_intensity": null, "raman_active": true, "kinetic_energy": "O 87%", "motion": "stretches Ti–O"}, {"frequency_cm-1": 770, "symmetry": "Bu (⊥ b)", "relative_intensity": 37, "raman_active": false, "kinetic_energy": "O 76%, Ti 24%", "motion": "stretches Ti–O"}, {"frequency_cm-1": 775, "symmetry": "Bu (⊥ b)", "relative_intensity": 1, "raman_active": false, "kinetic_energy": "O 80%, Ti 20%", "motion": "stretches Ti–O"}, {"frequency_cm-1": 791, "symmetry": "Ag", "relative_intensity": null, "raman_active": true, "kinetic_energy": "O 81%, Ti 19%", "motion": "stretches Ti–O"}, {"frequency_cm-1": 826, "symmetry": "Ag", "relative_intensity": null, "raman_active": true, "kinetic_energy": "O 74%, Ti 26%", "motion": "stretches Ti–O"}, {"frequency_cm-1": 843, "symmetry": "Ag", "relative_intensity": null, "raman_active": true, "kinetic_energy": "O 79%, Ti 21%", "motion": "stretches Ti–O"}, {"frequency_cm-1": 904, "symmetry": "Bu (⊥ b)", "relative_intensity": 6, "raman_active": false, "kinetic_energy": "O 81%, Ti 19%", "motion": "stretches Ti–O"}]}, "ground_state": {"method": "r²SCAN", "program": "dft", "energy_above_hull_meV_per_atom": 1, "magnetic_order": "none"}, "notes_on_the_results": {"notes": ["The Born charges, as means over directions and each element's atoms, are 1.96 for Tl, 5.14 for Ti and −2.72 for O. A line's dipole needn't follow from the mean Born charges, since their principal values run from 1.14 to 2.59 for Tl, from 3.46 to 6.82 for Ti and from −5.22 to −1.24 for O.", "The lowest vibration at Γ, at 10i cm⁻¹, is too near zero to tell whether the crystal would distort."]}, "run_times": {"this_property": ["r²SCAN DFPT Γ-point phonons, permittivity and Born charges with their ground state (30 atoms, 24 k-points, further k-points of its own for the field's response): 18 min on 4 vCPUs (AMD EPYC 7R43).", "r²SCAN DFPT Γ-point phonons with their ground state (30 atoms, 120 k-points): 3.3 min on 16 vCPUs (AMD EPYC).", "Together these used 2.1 vCPU-hours."]}}